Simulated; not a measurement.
{"formula": "Fe2V4O13", "space_group": "P2_1/c", "property": "electric field gradients and quadrupole couplings", "method": {"name": "r²SCAN+U (U = 2.5 eV on Fe and 1 eV on V)", "program": "dft", "known_error": "In our tests on 74 crystals, none a known magnet or with a U, 83 quadrupole couplings lay typically 10% from the measured ones, but small ones can be far off, and in four salts with nearly degenerate d orbitals Fe's Mössbauer splittings were mostly 1.6 to 3 times too large."}, "notes": ["The gradients are for atoms at rest. Vzz is the tensor's principal value of largest size. A coupling is the size of eQVzz/h, for the isotope's tabulated quadrupole moment Q (Stone, IAEA, INDC(NDS)-0833, 2021). A site's number counts its element's sites in the structure's order.", "The gradients are those of the magnetic state, whose order, uneven filling of the orbitals or slight distortion can give a site a gradient or an asymmetry that the structure's symmetry forbids. Where it makes a site's atoms differ, the largest is given. An NQR line leaves out the hyperfine field of that order, which would split it.", "The remaining notes are on the crystal's structure and ground state.", "In our tests on oxides, the gap in r²SCAN with a U missed measured ones by 0.5 eV on average, and was about as often too wide as too narrow.", "r²SCAN+U can choose the wrong magnetic order, or give one to a crystal that really has none."], "caution": "Some of these results are doubtful; see the notes after them.", "structure": {"cell": {"a": 8.383, "b": 9.401, "c": 14.679, "beta": 103.32}, "sites": [["Fe", "4e", 0.0645, -0.0033, 0.2462], ["Fe", "4e", 0.4515, -0.0013, 0.2686], ["V", "4e", 0.11, 0.7707, 0.9213], ["V", "4e", 0.2071, 0.7137, 0.1557], ["V", "4e", 0.2838, 0.209, 0.8414], ["V", "4e", 0.4952, 0.2143, 0.0778], ["O", "4e", 0.033, 0.1146, 0.1303], ["O", "4e", 0.0919, 0.6194, 0.8622], ["O", "4e", 0.0961, 0.141, 0.8234], ["O", "4e", 0.1011, 0.6115, 0.213], ["O", "4e", 0.0979, 0.7369, 0.0378], ["O", "4e", 0.248, 0.6209, 0.7112], ["O", "4e", 0.2658, 0.1134, 0.3044], ["O", "4e", 0.3048, 0.6541, 0.4236], ["O", "4e", 0.3737, 0.2977, 0.4632], ["O", "4e", 0.388, 0.6371, 0.16], ["O", "4e", 0.3934, 0.1178, 0.7803], ["O", "4e", 0.4238, 0.1123, 0.1512], ["O", "4e", 0.489, 0.6193, 0.8838]], "relaxed_in": "r²SCAN+U (U = 2.5 eV on Fe and 1 eV on V)", "starting_structure": "a calculated one from the Materials Project"}, "values": {"sites": {"Fe1": {"Vzz_1e21_V_per_m2": 0.92, "asymmetry": 0.19}, "Fe2": {"Vzz_1e21_V_per_m2": 0.93, "asymmetry": 0.71}, "V1": {"Vzz_1e21_V_per_m2": 3.58, "asymmetry": 0.72, "Vzz_axis": "at 83° to its shortest bond (to O)", "isotope": "51V", "quadrupole_coupling_size_MHz": 4.5, "highest_NQR_line_MHz": 0.912}, "V2": {"Vzz_1e21_V_per_m2": -1.49, "asymmetry": 0.48, "Vzz_axis": "at 13° to its shortest bond (to O)", "isotope": "51V", "quadrupole_coupling_size_MHz": 1.87, "highest_NQR_line_MHz": 0.392}, "V3": {"Vzz_1e21_V_per_m2": -1.67, "asymmetry": 0.67, "Vzz_axis": "towards a neighbouring O", "isotope": "51V", "quadrupole_coupling_size_MHz": 2.11, "highest_NQR_line_MHz": 0.43}, "V4": {"Vzz_1e21_V_per_m2": 3.51, "asymmetry": 0.33, "Vzz_axis": "towards a neighbouring O", "isotope": "51V", "quadrupole_coupling_size_MHz": 4.41, "highest_NQR_line_MHz": 0.935}, "O1": {"Vzz_1e21_V_per_m2": 3.38, "asymmetry": 0.79, "isotope": "17O", "quadrupole_coupling_size_MHz": 2.09, "highest_NQR_line_MHz": 0.573}, "O2": {"Vzz_1e21_V_per_m2": 3.35, "asymmetry": 0.88, "isotope": "17O", "quadrupole_coupling_size_MHz": 2.07, "highest_NQR_line_MHz": 0.558}, "O3": {"Vzz_1e21_V_per_m2": 3.31, "asymmetry": 0.46, "isotope": "17O", "quadrupole_coupling_size_MHz": 2.05, "highest_NQR_line_MHz": 0.591}, "O4": {"Vzz_1e21_V_per_m2": 4.02, "asymmetry": 0.57, "isotope": "17O", "quadrupole_coupling_size_MHz": 2.49, "highest_NQR_line_MHz": 0.706}, "O5": {"Vzz_1e21_V_per_m2": 4.5, "asymmetry": 0.37, "isotope": "17O", "quadrupole_coupling_size_MHz": 2.78, "highest_NQR_line_MHz": 0.814}, "O6": {"Vzz_1e21_V_per_m2": -3.71, "asymmetry": 0.66, "isotope": "17O", "quadrupole_coupling_size_MHz": 2.3, "highest_NQR_line_MHz": 0.644}, "O7": {"Vzz_1e21_V_per_m2": -3.69, "asymmetry": 0.56, "isotope": "17O", "quadrupole_coupling_size_MHz": 2.28, "highest_NQR_line_MHz": 0.649}, "O8": {"Vzz_1e21_V_per_m2": 3.7, "asymmetry": 0.32, "isotope": "17O", "quadrupole_coupling_size_MHz": 2.29, "highest_NQR_line_MHz": 0.674}, "O9": {"Vzz_1e21_V_per_m2": 4.85, "asymmetry": 0.32, "isotope": "17O", "quadrupole_coupling_size_MHz": 3.0, "highest_NQR_line_MHz": 0.883}, "O10": {"Vzz_1e21_V_per_m2": 3.11, "asymmetry": 0.59, "isotope": "17O", "quadrupole_coupling_size_MHz": 1.93, "highest_NQR_line_MHz": 0.545}, "O11": {"Vzz_1e21_V_per_m2": 3.88, "asymmetry": 0.51, "isotope": "17O", "quadrupole_coupling_size_MHz": 2.4, "highest_NQR_line_MHz": 0.688}, "O12": {"Vzz_1e21_V_per_m2": 3.55, "asymmetry": 0.7, "isotope": "17O", "quadrupole_coupling_size_MHz": 2.2, "highest_NQR_line_MHz": 0.611}, "O13": {"Vzz_1e21_V_per_m2": 2.95, "asymmetry": 0.77, "isotope": "17O", "quadrupole_coupling_size_MHz": 1.83, "highest_NQR_line_MHz": 0.501}}}, "ground_state": {"method": "r²SCAN+U", "program": "dft", "energy_above_hull_meV_per_atom": 0, "magnetic_order": "antiferromagnetic"}, "notes_on_the_results": {"notes": ["By Löwdin's projections, V1's d orbitals hold 3.21 electrons, and dxy + dx²−y² − (dxz + dyz)/2 − dz² is +0.17, with z along the axis of Vzz; V3's d orbitals hold 3.20 electrons, and dxy + dx²−y² − (dxz + dyz)/2 − dz² is −0.07, with z along the axis of Vzz; V4's d orbitals hold 3.21 electrons, and dxy + dx²−y² − (dxz + dyz)/2 − dz² is +0.14, with z along the axis of Vzz. These counts move charge from anions to cations, so they compare only between sites with like neighbours, and to about 0.03 electron. A positive imbalance makes Vzz more positive, but uneven p orbitals, which aren't counted, often outweigh it.", "Where the asymmetry is near 1, Vzz's sign and axis say little.", "The remaining notes are on the crystal's structure and ground state.", "The crystal's relaxation moved far from the starting structure."]}, "run_times": {"this_property": ["r²SCAN+U single point with electric field gradients (76 atoms, 36 k-points, spin-polarised): 7.3 min on 16 vCPUs (AMD EPYC).", "r²SCAN+U single point (76 atoms, 36 k-points, spin-polarised): 11 min on 16 vCPUs (AMD EPYC).", "Together these used 4.8 vCPU-hours."]}}